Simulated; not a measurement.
{"formula": "HfTi4In3", "space_group": "P4/mmm", "property": "magnetic ground state among collinear orders", "method": {"name": "r²SCAN", "program": "dft", "known_error": "On metals with no moment on V to Ni or in an f shell in our tests, it told rightly whether a magnet has a net moment or is an antiferromagnet in 4 of 7, gave moments to 7 of 18 that have no magnetic order, and made weak magnets' moments several times too large. Its competing phases and elements may have used any of our builds. Put on one zero, their energies agreed within 0.13 meV per atom in nine of ten, but about one magnetic run in fifty ended in another state."}, "notes": ["The moments are spins alone, and a site's is that within a sphere whose radius is about 0.4 of its atom's shortest bond.", "The values with spin–orbit coupling rest on a further run, with no atom moved and the spins started along c. All the others leave it out.", "r²SCAN can give a metal moments that are too large, or that the real one lacks, and can choose the wrong order."], "caution": "Some of these results are doubtful; see the notes after them.", "structure": {"cell": {"a": 4.205, "c": 8.778}, "sites": [["Hf", "1a", 0, 0, 0], ["Ti", "4i", 0, 0.5, 0.2493], ["In", "1b", 0, 0, 0.5], ["In", "1c", 0.5, 0.5, 0], ["In", "1d", 0.5, 0.5, 0.5]], "relaxed_in": "r²SCAN", "starting_structure": "a calculated one from the Alexandria database"}, "values": {"magnetic_order": "antiferromagnetic", "kind_of_order_is_decided_in_this_method": true, "net_moment_μB_per_formula_unit": 0.0, "site_moments_μB": {"Ti": [0.78, -0.78]}, "with_spin_orbit": {"sizes_of_spin_moments_μB": {"Ti": 0.78}}, "without_it_on_the_same_k_points": {"sizes_of_spin_moments_μB": {"Ti": 0.78}}, "list_of_orders": [{"order": "the ground state's order (spins opposed in half of the Ti–Ti pairs at 2.98 Å, all at 4.35 Å and none at 4.39 Å)", "energy_meV_per_magnetic_atom": -9.1}, {"order": "spins opposed in half of the Ti–Ti pairs at 2.98 Å, all at 4.35 Å and all at 4.39 Å", "energy_meV_per_magnetic_atom": -7.9}, {"order": "spins opposed in none of the Ti–Ti pairs at 2.98 Å, all of the Hf–Ti pairs at 3.03 Å, none of the Ti–Ti pairs at 4.35 Å and all at 4.39 Å (0.2 μB on Hf)", "energy_meV_per_magnetic_atom": -7.1}, {"order": "parallel spins (0.2 μB on Hf and 0.6 μB on Ti)", "energy_meV_per_magnetic_atom": 0}, {"order": "spins opposed in all of the Ti–Ti pairs at 2.98 Å, all at 4.35 Å and all at 4.39 Å", "energy_meV_per_magnetic_atom": 7.6}]}, "ground_state": {"method": "r²SCAN", "program": "dft", "energy_above_hull_meV_per_atom": 25}, "notes_on_the_results": {"notes": ["By their coarse meshes of k-points, the list's energies can be several meV off.", "Spins are opposed in half of the Ti–Ti pairs at 2.97 Å and in all at 4.20 Å. The spins form (111) layers 1.4 Å apart, two up and two down.", "This is the lowest state found from 17 collinear starts. The list's distances and energies, per Ti, are from rougher runs with fewer k-points, on the structure relaxed from parallel spins. With the two compared states relaxed and with the full k-points, this state lies 5.6 meV per Ti below parallel spins. The list leaves out further states, from −3.2 up."]}}